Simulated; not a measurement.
{"formula": "Gd3WO6(BO3)", "space_group": "P6_3", "property": "dielectric response", "method": {"name": "r²SCAN finite displacements for the vibrations and the Born charges, by forces and Berry phases, and HSE06 perturbation theory for the electronic permittivity, at 0 K, in its magnetic order and averaged over that order's domains", "program": "dft", "known_error": "In our tests of this method on magnetic insulators in which HSE06 gave a value, most of them with a U, the electronic permittivity was typically 5% from the measured one (12 crystals, whose mean errors reached 10%), and the static one typically 7% (15, many measured at room temperature, whose mean errors reached 21%)."}, "notes": ["Perturbation theory here doesn't take r²SCAN with spin, so the electronic permittivity is HSE06's, on the same structure.", "The indices and the reflectance, at normal incidence, hold well below the gap and above the vibrations, and the polarisability is by Clausius and Mossotti's relation. A single permittivity is a mean over directions, and the single index and the reflectance follow from the mean electronic permittivity. The principal indices are listed lowest first, and the birefringence is their spread.", "Tensors have x along a and y in the plane of a and b, and a Born tensor is that of the atom at its site's listed position, with a row for each direction of the field. An element's sites are numbered in the structure's order.", "The listed frequencies are harmonic, at Γ and transverse, with each degenerate set given once. Stability away from Γ wasn't calculated.", "The static permittivity is for a cell that keeps its shape, so it leaves out any part from a piezoelectric strain.", "The values leave out spin–orbit coupling.", "The remaining notes are on the crystal's structure and ground state.", "In a wide-gap oxide of Ti, V, Nb, Ta, Mo or W, the gap in r²SCAN is typically 0 to 15% below the measured edge of absorption, by our tests.", "r²SCAN can choose the wrong magnetic order, or give one to a crystal that really has none."], "caution": "The crystal's structure or ground state is in some doubt; see the notes after the results.", "values": {"static_permittivity": 15.6, "electronic_permittivity": 3.99, "ionic_permittivity": 11.6, "refractive_index": 2.0, "principal_refractive_indices": [1.992, 1.992, 2.012], "birefringence": 0.02, "reflectance_below_the_gap": 0.111, "electronic_polarisability_Å3_per_formula_unit": 20.5, "static_permittivity_tensor": [[14.9, 0, 0], [0, 14.9, 0], [0, 0, 16.9]], "electronic_permittivity_tensor": [[3.97, 0, 0], [0, 3.97, 0], [0, 0, 4.05]], "born_charges_e": [{"site": "Gd", "mean": 4.09, "tensor": [[4.02, 0.41, -0.04], [0.44, 4.14, -0.08], [-0.19, 0.37, 4.11]]}, {"site": "W", "mean": 6.4, "tensor": [[5.88, 0.11, 0], [-0.11, 5.88, 0], [0, 0, 7.44]]}, {"site": "B", "mean": 2.23, "tensor": [[2.89, -0.07, 0], [0.07, 2.89, 0], [0, 0, 0.92]]}, {"site": "O1", "mean": -2.13, "tensor": [[-2.12, 0.19, -0.21], [0.03, -2.66, 0.31], [-0.25, 0.25, -1.61]]}, {"site": "O2", "mean": -2.38, "tensor": [[-2.61, -0.2, -0.54], [-0.14, -1.95, -0.39], [-0.64, -0.4, -2.57]]}, {"site": "O3", "mean": -2.46, "tensor": [[-3.1, 0.29, 0.91], [0.4, -1.57, -1.02], [0.85, -0.8, -2.71]]}], "infrared_active_frequencies_cm-1": [89, 97, 120, 128, 150, 155, 183, 207, 224, 253, 254, 289, 298, 308, 379, 393, 491, 538, 558, 565, 610, 676, 690, 829, 952, 1328], "permittivity_that_each_adds": [0.01, 0.09, 0.42, 0.35, 1.38, 1.7, 0.2, 1.54, 0.13, 0.29, 0.62, 0.92, 0.03, 0.42, 1.24, 1.18, 0.2, 0.05, 0.0, 0.18, 0.09, 0.07, 0.33, 0.04, 0.0, 0.14], "other_optical_frequencies_cm-1": [94, 95, 102, 109, 120, 134, 173, 183, 208, 246, 247, 256, 292, 293, 361, 362, 386, 431, 493, 551, 572, 594, 594, 680, 785, 824, 942, 1275], "highest_polar_longitudinal_frequency_cm-1": 1367}, "structure": {"cell": {"a": 8.555, "c": 5.414}, "sites": [["Gd", "6c", 0.083, 0.3583, 0], ["W", "2b", "1/3", "2/3", 0.4585], ["B", "2a", 0, 0, 0.3376], ["O", "6c", 0.0507, 0.1793, 0.3465], ["O", "6c", 0.1353, 0.619, 0.2282], ["O", "6c", 0.1988, 0.7312, 0.6648]], "relaxed_in": "r²SCAN", "starting_structure": "a calculated one from the Materials Project"}, "ground_state": {"method": "r²SCAN", "program": "dft", "energy_above_hull_meV_per_atom": 0, "magnetic_order": "ferrimagnetic", "kind_of_order_is_decided_in_this_method": false}, "notes_on_the_results": {"notes": ["Of the 11.6 that the ions add to the mean permittivity, 1.70 comes from the vibration at 155 cm⁻¹ (kinetic energy 37% Gd, 34% W and 29% O), 1.54 from that at 207 cm⁻¹ (73% O and 15% Gd) and 1.38 from that at 150 cm⁻¹ (71% O and 22% Gd). The lowest vibration that adds 0.1 or more is at 120 cm⁻¹ (95% Gd), and adds 0.42. The polar vibrations' mean frequency, weighted by what each adds and taken over inverse squares, is 201 cm⁻¹.", "The lowest optical vibration's kinetic energy is 78% Gd and 21% O, and the highest one's 74% B and 26% O.", "For comparison, the crystal was relaxed again and calculated wholly in PBEsol, with a U of 6.2 eV on W. Its volume there is 1.6% smaller. Its gap on the k-mesh is then 3.39 eV. That gives a mean electronic permittivity of 4.66 and a static one of 16.7, with the lowest vibration at 86 cm⁻¹. That relaxation, and any run in PBEsol with phonons or Berry phases, count in this record's times, but not in its values.", "The remaining notes are on the crystal's structure and ground state.", "The magnetic order is undecided, since the lowest states are too close to rank with confidence.", "The gap depends on the order: in r²SCAN and on the same k-points, another state, with opposed spins and no net moment, has a gap that is 0.07 eV wider."]}, "run_times": {"this_property": ["r²SCAN finite-difference Γ-point phonons with their ground state (28 atoms, 45 k-points, spin-polarised): 34 min on 16 vCPUs (AMD EPYC).", "r²SCAN single point with Berry-phase polarisation, 85 runs (28 atoms, 45 k-points, spin-polarised): 24 to 56 s each on 16 vCPUs, summing to 49 min.", "HSE06 single point (28 atoms, 12 k-points, spin-polarised): 78 s on 16 vCPUs (AMD EPYC).", "HSE06 DFPT permittivity and Born charges with their ground state (28 atoms, 12 k-points, further k-points of its own for the field's response, spin-polarised): 8.0 min on 32 vCPUs (AMD EPYC).", "PBEsol+U single point (28 atoms, 45 k-points, spin-polarised): 52 s on 4 vCPUs (AMD EPYC).", "PBEsol+U single point (28 atoms, 120 k-points, spin-polarised): 33 s on 16 vCPUs (AMD EPYC).", "PBEsol+U relaxation (28 atoms, 45 k-points, spin-polarised, 7 steps): 40 s on 16 vCPUs (AMD EPYC).", "PBEsol+U single point with band energies, 2 runs (28 atoms, 120 k-points, spin-polarised): 45 s (bands at 21 k-points) and 77 s (bands at 86 k-points) on 16 vCPUs (AMD EPYC).", "PBEsol+U DFPT Γ-point phonons, permittivity and Born charges with their ground state (28 atoms, 32 k-points, further k-points of its own for the field's response, spin-polarised): 4.5 min on 16 vCPUs (AMD EPYC).", "Together these used 29 vCPU-hours."]}}